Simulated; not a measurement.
{"formula": "Nb2Zn", "space_group": "P4_2/mnm", "property": "electric field gradients and quadrupole couplings", "method": {"name": "r²SCAN", "program": "dft", "known_error": "In our tests on 74 crystals, 83 quadrupole couplings of various elements lay typically 10% from the measured ones, and within 25% four times in five, though small ones can be far off."}, "notes": ["The gradients are for atoms at rest. Vzz is the tensor's principal value of largest size. A coupling is the size of eQVzz/h, for the isotope's tabulated quadrupole moment Q (Stone, IAEA, INDC(NDS)-0833, 2021). A site's number counts its element's sites in the structure's order."], "caution": "Some of these results are doubtful; see the notes after them.", "structure": {"cell": {"a": 9.796, "c": 5.163}, "sites": [["Nb", "4f", 0.3979, 0.3979, 0], ["Nb", "8i", 0.1299, 0.4633, 0], ["Nb", "8j", 0.183, 0.183, 0.2504], ["Zn", "2a", 0, 0, 0], ["Zn", "8i", 0.0672, 0.7452, 0]], "relaxed_in": "r²SCAN", "starting_structure": "a calculated one from the Alexandria database"}, "values": {"sites": {"Nb1": {"Vzz_1e21_V_per_m2": -0.98, "asymmetry": 0.27, "Vzz_axis": "at right angles to c (towards a neighbouring Nb)", "isotope": "93Nb", "quadrupole_coupling_size_MHz": 7.55, "highest_NQR_line_MHz": 1.25}, "Nb2": {"Vzz_1e21_V_per_m2": 11.8, "asymmetry": 0.14, "Vzz_axis": "at right angles to c (towards a neighbouring Nb)", "isotope": "93Nb", "quadrupole_coupling_size_MHz": 91.0, "highest_NQR_line_MHz": 15.1}, "Nb3": {"Vzz_1e21_V_per_m2": 12.6, "asymmetry": 0.38, "Vzz_axis": "along c (towards a neighbouring Nb)", "isotope": "93Nb", "quadrupole_coupling_size_MHz": 97.6, "highest_NQR_line_MHz": 16.1}, "Zn1": {"Vzz_1e21_V_per_m2": 4.83, "asymmetry": 0.14, "isotope": "67Zn", "quadrupole_coupling_size_MHz": 14.3, "highest_NQR_line_MHz": 4.26}, "Zn2": {"Vzz_1e21_V_per_m2": 2.28, "asymmetry": 0.24, "isotope": "67Zn", "quadrupole_coupling_size_MHz": 6.73, "highest_NQR_line_MHz": 2.0}}}, "ground_state": {"method": "r²SCAN", "program": "dft", "energy_above_hull_meV_per_atom": 14, "magnetic_order": "none"}, "notes_on_the_results": {"notes": ["By Löwdin's projections, Nb1's d orbitals hold 4.51 electrons, and dxy + dx²−y² − (dxz + dyz)/2 − dz² is −0.01, with z along the axis of Vzz; Nb2's d orbitals hold 4.52 electrons, and dxy + dx²−y² − (dxz + dyz)/2 − dz² is −0.16, with z along the axis of Vzz; Nb3's d orbitals hold 4.60 electrons, and dxy + dx²−y² − (dxz + dyz)/2 − dz² is −0.19, with z along the axis of Vzz. These counts move charge from anions to cations, so they compare only between sites with like neighbours, and to about 0.03 electron. A positive imbalance makes Vzz more positive, but uneven p orbitals, which aren't counted, often outweigh it.", "At Zn1 and Zn2, a coarser mesh of k-points may change the gradient by up to a quarter, or by 0.04 × 10²¹ V/m² where it is small."]}, "run_times": {"this_property": ["r²SCAN single point with electric field gradients, 2 runs (30 atoms): 23 s (108 k-points) and 35 s (250 k-points) on 16 vCPUs (Intel Xeon).", "r²SCAN single point (30 atoms, 180 k-points): 40 s on 16 vCPUs (Intel Xeon).", "Together these used 26 vCPU-minutes."]}}